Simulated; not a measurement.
{"formula": "LiSr2SiO4F", "space_group": "P2_1/m", "property": "band gap under pressure", "method": {"name": "r²SCAN, from cells of slightly less and more volume with the shape and atoms relaxed, at 0 K", "program": "dft", "known_error": "In our tests of r²SCAN on nine mostly stiff crystals without moments, the gap's dE/d ln V was on average 1.0 eV from the measured one and its dE/dP 7 meV per GPa, though a soft crystal's error per GPa can be many times that."}, "notes": ["The remaining notes are on the crystal's structure and ground state.", "The gap in r²SCAN is typically 20 to 30% too narrow, by our tests."], "values": {"gap_slope_with_pressure_meV_per_GPa": 75.6, "gap_slope_with_log_volume_eV": -6.53, "least_direct_gap_slope_with_log_volume_eV": -6.95, "hydrostatic_bulk_modulus_GPa": 86.4}, "structure": {"cell": {"a": 6.547, "b": 5.402, "c": 6.936, "beta": 112.52}, "sites": [["Li", "2e", 0.148, 0.25, 0.8813], ["Sr", "2e", 0.1601, 0.25, 0.3732], ["Sr", "2e", 0.6355, 0.25, 0.8996], ["Si", "2e", 0.6546, 0.25, 0.3347], ["O", "2e", 0.4032, 0.25, 0.1563], ["O", "2e", 0.6601, 0.25, 0.5693], ["O", "4f", 0.2233, 0.5069, 0.7115], ["F", "2a", 0, 0, 0]], "relaxed_in": "r²SCAN", "starting_structure": "a calculated one from the Materials Project"}, "ground_state": {"method": "r²SCAN", "program": "dft", "energy_above_hull_meV_per_atom": 5, "band_gap_eV": 5.79, "magnetic_order": "none"}, "notes_on_the_results": {"notes": ["With 2% less and more volume (steps of 0.02 in ln V), and the shape and atoms relaxed, the pressure changes by +1.80 and −1.65 GPa, which is a bulk modulus of 86.4 GPa. Each 1% of volume changes a by 0.39%, b by 0.33% and c by 0.21%, and the angles too.", "The r²SCAN gap changes by +130 meV when squeezed and by −132 meV when stretched, so dE/d ln V is −6.53 eV and dE/dP is 75.6 meV per GPa.", "The least direct gap changes by +138 meV when squeezed and by −140 meV when stretched, so its dE/d ln V is −6.95 eV and its dE/dP is 80.4 meV per GPa."]}, "run_times": {"this_property": ["r²SCAN relaxation in a fixed cell, 7 runs (18 atoms, 180 k-points): from 11 s (1 step) to 19 s (5 steps) on 16 vCPUs (AMD EPYC), summing to 1.9 min.", "r²SCAN single point with band energies, 3 runs (18 atoms, 48 k-points, bands at 69 k-points): 7 to 9 s each on 16 vCPUs (AMD EPYC), summing to 24 s.", "Together these used 37 vCPU-minutes."]}}